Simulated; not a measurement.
{"formula": "CaPtSbO6", "space_group": "P-31c", "property": "relaxed structure and formation energy", "method": {"name": "r²SCAN", "program": "our DFT code", "known_error": "On oxides and halides in our tests, it missed measured formation enthalpies by 0.07 eV per atom and volumes by 1% on average. Its competing phases and elements may have used any of our builds. Put on one zero, their energies agreed within 0.13 meV per atom in nine of ten, but about one magnetic run in fifty ended in another state."}, "notes": ["A learned potential took the relaxation's first steps, and DFT finished it. No distortion of lower symmetry was looked for, except any that an order of spins or orbitals brings, so the crystal may be unstable against one.", "The values with spin–orbit coupling rest on a further run, with no atom moved and the spins started along c. All the others leave it out. In our tests on six compounds, our DFT code and VASP differed by 0.01 eV per atom on average in the coupling's effect on the formation energy.", "The hull is built from a list of measured and predicted phases of these elements, in the same method. Most of those were relaxed by a learned potential and then loosely by DFT, which in a few left the potential's cell as it was.", "In our tests the cohesive energies of 22 transition metals missed by 0.4 eV per atom on average, and a compound carries its elements' errors in proportion.", "The states at the Fermi level are averaged over about 0.1 eV.", "The formation energy is relative to fcc Ca, fcc Pt, rhombohedral Sb and O₂ molecules.", "Our list of phases has no other structure of this formula, so none was compared.", "Without a U, r²SCAN can turn an insulating oxide or halide with moments into a metal.", "r²SCAN can give a metal moments that are too large, or that the real one lacks, and can choose the wrong order."], "caution": "Some of these results are doubtful; see the notes after them.", "values": {"formation_energy_eV_per_atom": -1.593, "energy_above_hull_meV_per_atom": 59, "cohesive_energy_eV_per_atom": 4.63, "band_gap_eV": 0.0, "states_at_fermi_level_per_eV_per_atom": 0.49, "unenhanced_sommerfeld_coefficient_mJ_per_K2_per_mol_of_atoms": 1.15, "density_g_per_cm3": 6.36, "volume_Å3_per_atom": 13.14, "magnetic_order": "ferromagnetic", "kind_of_order_is_decided_in_this_method": true, "net_moment_μB_per_formula_unit": 1.0, "formation_energy_with_spin_orbit_eV_per_atom": -1.606, "band_gap_with_spin_orbit_eV": 0.0, "states_at_fermi_level_with_spin_orbit_per_eV_per_atom": 0.6, "dimensions_of_bonding": 3, "is_polar": false, "nearest_neighbours_Å": {"Pt–O": 1.98, "Sb–O": 2.0, "Ca–O": 2.37}, "neighbours": {"Ca": "6 O at 2.37 Å [CaO₆ octahedron]", "Pt": "6 O at 1.98 Å [PtO₆ octahedron, angles 81 to 94°]", "Sb": "6 O at 2.00 Å [SbO₆ octahedron, angles 80 to 94°]", "O": "1 Pt at 1.98 Å, 1 Sb at 2.00 Å (Pt–O–Sb 99°) and 1 Ca at 2.37 Å"}, "shortest_distances_of_other_pairs_Å": {"Pt–Sb": 3.03, "Ca–Pt": 3.92, "Ca–Sb": 3.92}, "lowest_mixture_of_other_formulas": [{"formula": "Ca2Sb2O7", "space_group": "Imma", "share_of_atoms": 0.611, "formation_energy_eV_per_atom": -2.36, "structure_is_from": "the Materials Project"}, {"formula": "PtO2", "space_group": "Pnnm", "share_of_atoms": 0.333, "formation_energy_eV_per_atom": -0.625, "structure_is_from": "the Materials Project"}, {"formula": "O2", "space_group": "C2/m", "share_of_atoms": 0.056, "formation_energy_eV_per_atom": -0.028, "structure_is_from": "the Materials Project"}], "energy_above_that_mixture_meV_per_atom": 59}, "structure": {"cell": {"a": 5.244, "c": 9.932}, "sites": [["Ca", "2b", 0, 0, 0], ["Pt", "2c", "1/3", "2/3", 0.25], ["Sb", "2d", "2/3", "1/3", 0.25], ["O", "12i", 0.0025, 0.3634, 0.1423]], "relaxed_in": "r²SCAN", "before_relaxation": {"source": "a calculated one from the Alexandria database", "space_group": "P-31c", "cell": {"a": 5.311, "c": 10.064}, "sites": [["Ca", "2b", 0, 0, 0], ["Pt", "2c", "1/3", "2/3", 0.25], ["Sb", "2d", "2/3", "1/3", 0.25], ["O", "12i", 0.0024, 0.3636, 0.1419]]}}, "notes_on_the_results": {"notes": ["Through its 6 O, Ca shares corners with 6 Pt and 6 Sb. Through its 6 O, Pt shares edges with 3 Sb, and corners with 6 Ca. Through its 6 O, Sb shares edges with 3 Pt, and corners with 6 Ca.", "The Pt ions lie on a symmetry axis and, by a rough count from the net moment, may have their d level partly filled. Uniform strains that split it led to no clearly lower state, but no run started from a Jahn–Teller distortion that alternates from ion to ion. So r²SCAN could have missed a gap that needs such a distortion, or an order of the orbitals or charges."]}, "run_times": {"relaxation_and_ground_state": ["The learned potential PET-MAD, first guess at the structure, which DFT may not use (18 atoms): 17 s on 4 vCPUs (Intel Xeon).", "Our DFT code, r²SCAN single point, 3 runs (18 atoms): from 10 s (150 k-points, light settings) to 13 s (75 k-points, spin-polarised, light settings) on 4 vCPUs (AMD EPYC), summing to 34 s.", "Our DFT code, r²SCAN single point, 12 runs (spin-polarised): from 8 s (18 atoms, 75 k-points, light settings) to 40 s (36 atoms, 300 k-points) on 16 vCPUs (AMD EPYC), summing to 4.0 min.", "Our DFT code, r²SCAN relaxation, 3 runs (18 atoms, spin-polarised): from 17 s (196 k-points, 5 steps) to 43 s (180 k-points, 8 steps) on 16 vCPUs (AMD EPYC), summing to 90 s.", "Our DFT code, r²SCAN single point with band energies, 2 runs (18 atoms, 600 k-points, spin-polarised): 27 s (bands at 45 k-points) and 34 s (bands at 144 k-points) on 16 vCPUs (AMD EPYC).", "Our DFT code, r²SCAN single point with density of states (18 atoms, 75 k-points, 600-point k-mesh for the density of states, spin-polarised): 14 s on 16 vCPUs (AMD EPYC).", "Our DFT code, r²SCAN+SOC single point with density of states (18 atoms, 75 k-points, 600-point k-mesh for the density of states): 2.5 min on 16 vCPUs (AMD EPYC).", "Together these used 2.5 vCPU-hours."]}}